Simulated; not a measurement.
{"material": "amorphous SiO₂/largely crystalline HfO₂ with an oxide layer of 75% B and 25% Zr", "family": "dipole layers between amorphous silica and largely crystalline hafnia", "design": {"dopant": "B", "codopant": "Zr", "share": 25}, "added_cations_1e14_per_cm2": {"B": 5.44, "Zr": 1.81}, "method": "Learned potentials made this structure. NEP89 quenched the two films, and PET-MAD relaxed them, and then, with every mass set to 25 u, melted the middle of the stack at 5000 K, held it at 3200 K for 4.5 ps, cooled it to 1400 K in 9 ps and then to 100 K, and relaxed it. r²SCAN at 500 eV (PAW, Γ point, dipole correction) then relaxed it for up to 12 steps, towards 0.12 eV/Å. Atoms tagged 0 stayed where the potentials put them, and those tagged 2 moved as one body. The undoped stacks' and crystalline oxides' values were calculated beforehand in the DFT code, with the same PAW files. A threshold shift is the vacuum step of a blank, which is the same stack with a layer of HfO₂, less this stack's.", "check_against_measurements": "This method missed its check: for six elements, differences between mean shifts were 0.32 V off, where 0.25 was allowed and predicting no change gives 0.44. That supports a large change's direction, and not its size. The other quantities are unchecked. No measured shift was compared for B. No measured shift was compared for Zr.", "limits": "There is no silicon channel, gate metal or fixed charge, and the layer was put at the interface by hand. The potentials have no explicit long-range electrostatics. PET-MAD's energies favour large dipoles more than r²SCAN's do, so it probably exaggerates differences between layers. The slab's free faces can set its gap. The melt's height is fixed by an assumed volume for each oxide, which the added thickness mostly repeats.", "note": "This is one small glass. Its step scatters from glass to glass by 0.6 to 1.2 V, depending on the layer, so only the mean of many is a prediction. A state's shares are as the DFT code divides it among the atoms, and another division would give other shares.", "zero_of_the_shifts": "The blank only adds HfO₂ to HfO₂, which should shift nothing, yet its vacuum step lies 0.26 ± 0.05 V from that of the stack with no layer, for an unknown cause. So the zero of these shifts is unsure by about that much, and those from the blank were mostly more negative than the measured ones. This layer's mean shift is negative from the blank and positive from the stack with no layer, so the calculation doesn't show which way it moves a threshold.", "threshold_shift_of_all_cells_V": {"mean": -0.006, "standard_error": 0.083, "cells": 126, "mean_from_the_stack_with_no_layer": 0.252}, "r2SCAN": {"vacuum_step_hafnia_less_silica_eV": -2.1, "slab_gap_eV": 4.26, "highest_filled_state_shares": {"O": 0.96, "Si": 0.03, "Hf": 0.01, "B": 0.01, "Zr": 0.0}, "lowest_empty_state_shares": {"O": 0.39, "Si": 0.0, "Hf": 0.58, "B": 0.0, "Zr": 0.02}, "threshold_shift_V": 0.6, "largest_force_left_eV_per_angstrom": 0.066, "dopants": {"B": {"effective_coordination_number": 2.92, "oxygen_bond_angstrom": 1.366, "share_of_its_oxygens_on_Si": 0.18, "share_of_its_oxygens_on_Hf": 0.76}, "Zr": {"effective_coordination_number": 5.61, "oxygen_bond_angstrom": 2.101, "share_of_its_oxygens_on_Si": 0.08, "share_of_its_oxygens_on_Hf": 0.83}}, "Si_O_Si_bridges": 42, "oxygens_on_one_Si": 12, "O_O_bonds": 0}, "structure_from_the_learned_potentials": {"cell_angstrom": [10.5, 10.5, 29.0], "elements": "O Si O O O O Si O O O Si O O O Si O O Si O Si O Si O O O Si O Si Si O Si Si O O O O Si O O O O O Si O O O O O Si Si Si Si O O O O O O O O Si O O Si Si Si O O Si O Si O O Hf O Hf Hf Hf Hf O Hf O Hf Hf O O Hf O Hf O Hf O Hf O O Hf O O O Hf O Hf O O O O O O O O O O Hf O O O O O O O O O O O Hf Hf Hf O Hf O O Hf O O O O Hf O Hf O Hf O O O O O O B O O B B O O O O O B O O B Zr B Zr O", "tags": "010100001001101001000101011101000010001111011110110101011011111010010011112211221221121212112222111112212221122121222111122212211112121112222121111111111111111111111", "positions_angstrom": [[2.121, 7.28, 5.31], [6.742, 9.336, 9.757], [10.264, 1.556, 8.045], [4.267, 2.106, 13.454], [2.691, 8.242, 7.8], [8.355, 8.876, 6.865], [4.831, 10.38, 6.194], [0.05, 10.174, 6.084], [4.306, 0.01, 12.432], [6.27, 8.581, 8.433], [0.687, 0.964, 6.822], [2.409, 9.042, 11.358], [1.474, 2.298, 9.835], [10.127, 7.461, 5.681], [1.259, 7.909, 11.43], [0.096, 8.623, 8.097], [5.405, 4.219, 6.46], [5.146, 5.484, 10.291], [1.073, 3.748, 7.65], [0.381, 2.865, 8.804], [3.674, 9.359, 5.616], [9.27, 3.485, 11.22], [3.021, 3.514, 5.787], [6.269, 1.318, 12.48], [0.8, 4.905, 5.326], [3.877, 3.356, 14.404], [0.456, 8.493, 15.724], [4.282, 5.673, 18.926], [0.868, 6.426, 5.894], [6.275, 6.314, 11.104], [1.425, 3.586, 6.075], [3.498, 0.993, 8.417], [4.831, 1.484, 5.72], [4.603, 10.494, 7.786], [6.8, 0.461, 9.936], [6.742, 6.724, 6.703], [9.913, 8.779, 6.635], [4.023, 2.496, 8.019], [3.474, 0.582, 9.974], [2.284, 3.72, 11.762], [8.518, 0.068, 11.921], [5.062, 3.516, 15.477], [6.857, 8.356, 6.947], [4.948, 3.984, 10.989], [1.527, 6.862, 12.628], [9.831, 3.751, 9.693], [3.676, 5.952, 10.937], [1.055, 6.288, 7.513], [3.633, 4.568, 11.843], [6.17, 7.693, 11.994], [1.317, 7.613, 8.403], [8.759, 8.987, 11.576], [0.813, 2.128, 5.672], [10.305, 8.599, 11.729], [2.126, 0.716, 7.564], [9.627, 7.375, 14.265], [1.955, 1.03, 12.06], [6.137, 9.443, 5.951], [7.972, 2.556, 11.034], [1.271, 7.233, 9.959], [3.038, 0.001, 11.428], [7.046, 6.084, 14.338], [2.841, 9.518, 17.93], [5.452, 5.758, 7.073], [7.385, 1.095, 11.336], [3.242, 7.932, 6.282], [4.287, 6.706, 6.467], [5.738, 8.826, 10.908], [4.372, 2.923, 6.476], [5.309, 5.519, 8.68], [1.422, 2.406, 11.455], [5.054, 7.769, 13.141], [3.156, 1.927, 17.682], [6.628, 2.718, 16.215], [2.652, 3.311, 21.669], [4.402, 4.725, 22.155], [1.518, 2.019, 16.486], [6.266, 2.791, 19.547], [4.401, 9.973, 22.168], [6.156, 5.837, 21.874], [2.725, 3.195, 19.351], [9.65, 3.308, 21.673], [0.901, 4.723, 22.155], [1.338, 6.81, 14.581], [3.149, 4.822, 18.163], [2.651, 0.585, 21.872], [6.813, 9.821, 16.24], [4.4, 8.599, 23.64], [5.906, 8.162, 19.598], [7.898, 3.35, 23.627], [2.292, 8.51, 19.477], [2.279, 9.084, 14.423], [9.652, 2.057, 23.256], [2.651, 8.559, 21.685], [4.398, 3.353, 23.625], [0.903, 9.971, 22.168], [9.161, 10.299, 18.32], [0.95, 4.407, 20.078], [8.291, 3.901, 15.608], [9.658, 8.675, 19.522], [6.121, 1.469, 17.81], [7.904, 4.723, 22.158], [0.901, 6.157, 23.685], [7.827, 6.473, 16.508], [4.402, 0.914, 23.685], [6.149, 3.313, 21.671], [6.149, 8.561, 21.685], [0.913, 2.377, 18.628], [7.153, 1.05, 15.383], [0.902, 0.913, 23.686], [0.904, 3.352, 23.625], [7.942, 7.381, 19.373], [2.652, 7.304, 23.264], [4.631, 4.509, 20.043], [7.907, 6.157, 23.688], [9.651, 0.58, 21.877], [6.154, 0.586, 21.874], [0.626, 7.546, 18.907], [1.213, 0.263, 15.773], [5.729, 6.329, 18.438], [0.829, 9.79, 20.116], [9.653, 5.835, 21.87], [9.65, 8.557, 21.683], [4.402, 6.158, 23.684], [4.211, 8.371, 14.805], [7.9, 9.971, 22.17], [6.152, 2.061, 23.255], [0.247, 5.205, 14.903], [9.875, 3.33, 19.534], [3.867, 7.108, 19.601], [3.134, 6.851, 15.426], [2.652, 2.062, 23.254], [6.124, 7.887, 15.633], [2.65, 5.838, 21.869], [2.471, 3.06, 15.122], [4.434, 9.658, 20.021], [7.686, 5.641, 18.288], [7.902, 0.912, 23.69], [9.653, 7.304, 23.264], [0.902, 8.599, 23.64], [6.154, 7.306, 23.266], [6.533, 3.949, 17.934], [7.897, 8.597, 23.641], [4.434, 1.945, 19.75], [7.706, 8.082, 12.46], [8.594, 9.073, 15.657], [4.795, 10.03, 15.911], [9.358, 3.686, 16.487], [10.195, 2.702, 16.248], [7.979, 4.414, 20.012], [8.372, 0.407, 19.236], [6.969, 6.807, 15.47], [8.967, 4.742, 12.191], [6.103, 9.348, 18.093], [7.804, 9.973, 20.11], [8.26, 8.797, 10.039], [3.87, 4.685, 13.445], [9.604, 8.356, 15.217], [10.424, 2.624, 11.984], [9.324, 4.334, 17.751], [4.966, 1.161, 12.797], [4.359, 0.311, 18.206], [1.364, 9.531, 15.312], [8.922, 5.404, 14.062], [8.23, 1.781, 19.457]]}, "structure_after_r2SCAN": {"cell_angstrom": [10.5, 10.5, 29.0], "elements": "O Si O O O O Si O O O Si O O O Si O O Si O Si O Si O O O Si O Si Si O Si Si O O O O Si O O O O O Si O O O O O Si Si Si Si O O O O O O O O Si O O Si Si Si O O Si O Si O O Hf O Hf Hf Hf Hf O Hf O Hf Hf O O Hf O Hf O Hf O Hf O O Hf O O O Hf O Hf O O O O O O O O O O Hf O O O O O O O O O O O Hf Hf Hf O Hf O O Hf O O O O Hf O Hf O Hf O O O O O O B O O B B O O O O O B O O B Zr B Zr O", "tags": "010100001001101001000101011101000010001111011110110101011011111010010011112211221221121212112222111112212221122121222111122212211112121112222121111111111111111111111", "positions_angstrom": [[2.121, 7.28, 5.31], [6.824, 9.281, 9.761], [10.264, 1.556, 8.045], [4.384, 2.05, 13.466], [2.691, 8.242, 7.8], [8.355, 8.876, 6.865], [4.831, 10.38, 6.194], [0.05, 10.174, 6.084], [4.437, 0.001, 12.353], [6.27, 8.581, 8.433], [0.687, 0.964, 6.822], [2.538, 9.024, 11.317], [1.497, 2.318, 9.833], [10.127, 7.461, 5.681], [1.408, 7.882, 11.409], [0.096, 8.623, 8.097], [5.405, 4.219, 6.46], [5.233, 5.426, 10.284], [1.073, 3.748, 7.65], [0.381, 2.865, 8.804], [3.674, 9.359, 5.616], [9.349, 3.449, 11.237], [3.021, 3.514, 5.787], [6.411, 1.257, 12.546], [0.8, 4.905, 5.326], [4.249, 3.343, 14.425], [0.951, 8.403, 15.627], [5.015, 5.539, 18.895], [0.868, 6.426, 5.894], [6.422, 6.194, 11.079], [1.425, 3.586, 6.075], [3.498, 0.993, 8.417], [4.831, 1.484, 5.72], [4.603, 10.494, 7.786], [6.859, 0.402, 9.984], [6.742, 6.724, 6.703], [9.913, 8.779, 6.635], [4.023, 2.496, 8.019], [3.513, 0.614, 9.971], [2.399, 3.672, 11.809], [8.62, -0.018, 11.922], [5.588, 3.454, 15.316], [6.857, 8.356, 6.947], [5.036, 3.912, 10.951], [1.739, 6.844, 12.598], [9.844, 3.744, 9.701], [3.801, 5.909, 10.986], [1.055, 6.288, 7.513], [3.761, 4.501, 11.848], [6.388, 7.563, 11.98], [1.317, 7.613, 8.403], [8.907, 8.922, 11.526], [0.813, 2.128, 5.672], [10.459, 8.579, 11.694], [2.126, 0.716, 7.564], [10.026, 7.318, 14.232], [2.035, 1.003, 12.059], [6.137, 9.443, 5.951], [8.071, 2.491, 11.084], [1.348, 7.199, 9.948], [3.129, -0.005, 11.414], [7.44, 5.948, 14.441], [3.562, 9.298, 17.862], [5.452, 5.758, 7.073], [7.489, 1.024, 11.368], [3.242, 7.932, 6.282], [4.287, 6.706, 6.467], [5.894, 8.711, 10.947], [4.372, 2.923, 6.476], [5.309, 5.519, 8.68], [1.507, 2.387, 11.452], [5.367, 7.634, 13.214], [3.76, 1.752, 17.666], [7.166, 2.684, 16.086], [3.394, 3.153, 21.614], [5.144, 4.567, 22.1], [2.042, 1.877, 16.532], [6.981, 2.657, 19.468], [5.144, 9.814, 22.113], [6.898, 5.679, 21.819], [3.436, 3.058, 19.293], [10.393, 3.149, 21.618], [1.644, 4.565, 22.1], [1.792, 6.689, 14.553], [3.882, 4.685, 18.135], [3.394, 0.427, 21.817], [7.37, 9.873, 16.157], [5.143, 8.44, 23.585], [6.639, 8.064, 19.528], [8.64, 3.192, 23.572], [3.022, 8.33, 19.435], [2.829, 8.991, 14.398], [10.395, 1.898, 23.202], [3.393, 8.401, 21.63], [5.141, 3.195, 23.57], [1.645, 9.813, 22.113], [9.961, 10.199, 18.302], [1.677, 4.264, 20.024], [8.858, 3.846, 15.599], [10.397, 8.536, 19.469], [6.804, 1.335, 17.663], [8.646, 4.565, 22.103], [1.644, 5.999, 23.63], [8.44, 6.483, 16.477], [5.145, 0.756, 23.63], [6.891, 3.155, 21.616], [6.892, 8.402, 21.63], [1.56, 2.241, 18.605], [7.684, 1.059, 15.201], [1.645, 0.755, 23.631], [1.647, 3.194, 23.57], [8.671, 7.256, 19.321], [3.394, 7.146, 23.209], [5.389, 4.372, 19.993], [8.65, 5.999, 23.633], [10.394, 0.422, 21.822], [6.896, 0.427, 21.819], [1.352, 7.372, 18.894], [1.778, 0.144, 15.761], [6.435, 6.221, 18.38], [1.582, 9.634, 20.063], [10.396, 5.677, 21.815], [10.392, 8.398, 21.628], [5.144, 6.0, 23.629], [4.688, 8.249, 14.924], [8.643, 9.812, 22.115], [6.895, 1.903, 23.2], [0.669, 5.126, 14.889], [10.561, 3.25, 19.474], [4.597, 6.955, 19.595], [3.563, 6.748, 15.48], [3.395, 1.904, 23.199], [6.675, 7.876, 15.637], [3.393, 5.679, 21.814], [2.947, 3.118, 15.333], [5.147, 9.522, 19.968], [8.385, 5.542, 18.21], [8.645, 0.754, 23.635], [10.396, 7.145, 23.209], [1.644, 8.44, 23.585], [6.896, 7.148, 23.211], [7.209, 3.836, 17.873], [8.64, 8.439, 23.586], [5.162, 1.825, 19.666], [7.935, 7.934, 12.41], [9.141, 9.127, 15.581], [5.336, 10.01, 15.94], [9.959, 3.594, 16.434], [10.704, 2.527, 16.238], [8.69, 4.299, 19.951], [9.132, 0.286, 19.19], [7.485, 6.77, 15.507], [9.109, 4.728, 12.192], [6.81, 9.255, 18.038], [8.549, 9.841, 20.051], [8.36, 8.76, 9.998], [4.078, 4.642, 13.441], [10.083, 8.323, 15.145], [10.516, 2.608, 11.999], [10.018, 4.28, 17.679], [5.092, 1.118, 12.787], [5.015, 0.174, 18.128], [1.896, 9.428, 15.263], [9.323, 5.371, 14.055], [8.938, 1.656, 19.394]]}, "run_times": ["melt and quench of 2 cells with the learned potential PET-MAD, 64 runs (165 atoms): 2,003 to 8,393 s each on 4 vCPUs (AMD EPYC, Intel Xeon).", "r²SCAN relaxation, 128 runs (165 atoms): 113 to 844 s each on 16 vCPUs (AMD EPYC, Intel Xeon).", "HSE06 single point, 4 runs (165 atoms): 447 to 680 s each on 16 vCPUs (AMD EPYC, Intel Xeon)."]}